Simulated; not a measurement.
{"formula": "Bi2ZnFeO6", "space_group": "R3", "property": "band gap", "method": {"name": "HSE06, without phonons or spin–orbit coupling, but for the values that name the coupling", "program": "dft", "known_error": "In our tests on 44 magnetic insulators of 3d metals, HSE06 missed the measured gap, mostly an edge of absorption, by 0.7 eV on average, and was usually too wide."}, "notes": ["Those differ slightly, which adds to the error of any difference between the runs, and can by itself fail a check.", "Whether the gap is direct is judged in the zone of the magnetic cell, which is twice as large as the crystal's primitive cell and folds its bands.", "HSE06 can hold up moments and open a false gap in a compound that is really a metal, as many with one d electron or a mixed valence are.", "That is with the moments along c, and is only an estimate, since a magnet's band edges may be other states in the two methods.", "The remaining notes are on the crystal's structure and ground state.", "r²SCAN+U can choose the wrong magnetic order, or give one to a crystal that really has none."], "caution": "The crystal's structure or ground state is in some doubt; see the notes after the results.", "values": {"band_gap_eV": 0.98, "gap_type": "indirect", "least_direct_gap_eV": 1.18, "band_gap_with_spin_orbit_eV": 0.98, "sizes_of_the_largest_moments_within_atomic_spheres_μB": {"Fe": 3.95, "O": 0.25, "Bi": 0.1}}, "structure": {"cell": {"a": 5.564, "c": 14.193}, "sites": [["Bi", "3a", 0, 0, 0], ["Bi", "3a", 0, 0, 0.4926], ["Zn", "3a", 0, 0, 0.2193], ["Fe", "3a", 0, 0, 0.7141], ["O", "9b", 0.0723, 0.7097, 0.2794], ["O", "9b", 0.0902, 0.3484, 0.7766]], "relaxed_in": "r²SCAN+U (U = 2.5 eV on Fe)", "starting_structure": "a calculated one from the Alexandria database"}, "ground_state": {"method": "r²SCAN+U", "program": "dft", "energy_above_hull_meV_per_atom": 88, "band_gap_eV": 0.26, "band_gap_with_spin_orbit_eV": 0.26, "magnetic_order": "antiferromagnetic", "kind_of_order_is_decided_in_this_method": false}, "notes_on_the_results": {"notes": ["Spin–orbit coupling doesn't change the gap in r²SCAN+U on this structure, and so is taken not to change HSE06's.", "The coupling changes the ground state's gap, and its direct gaps on average, by so little that the bands are taken not to be inverted by it.", "The remaining notes are on the crystal's structure and ground state.", "The magnetic order is undecided, since the states that were compared may fill their orbitals differently.", "In its magnetic order, a distortion strains the crystal by up to 0.5% and shifts atoms by up to 0.02 Å, which is averaged out in the structure that is given."]}, "run_times": {"this_property": ["HSE06 single point with band energies, 6 runs (20 atoms, 32 k-points, spin-polarised): from 88 s (bands at 3 k-points) to 3.7 min (bands at 15 k-points) on 16 vCPUs (AMD EPYC), summing to 16 min.", "PBEsol+U single point, 2 runs (20 atoms, 12 k-points, spin-polarised): 12 to 18 s each on 4 vCPUs (AMD EPYC).", "PBEsol+U search for the lowest filling of the orbitals (20 atoms, 12 k-points, spin-polarised, light settings): 30 s on 4 vCPUs (AMD EPYC).", "HSE06 single point with band energies (20 atoms, 32 k-points, bands at 3 k-points, spin-polarised): 6.3 min on 16 vCPUs (AMD EPYC).", "Together these used 6.1 vCPU-hours."]}}